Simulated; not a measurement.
{"property": "core-level binding energies and their shifts (XPS)", "surface": "α-quartz SiO₂(0001) with 9.7 geminal silanols per nm²", "species": "AlMe2(OiPr) (isopropoxodimethylaluminium), adsorbed whole. Its Al is bonded to 1 O of the surface. It accepts 1 hydrogen bond.", "structure_from": "r²SCAN+rVV10 in our DFT code relaxed it, after a search with a learned potential. It's the lowest structure found in which the adsorbate stays whole, and its reactions, which may lead lower, weren't searched for. In that functional it lies at -1.57 eV from the clean slab and the free adsorbate.", "series": ["Core levels after adsorption of compounds of Al on α-quartz SiO₂(0001) with 9.7 geminal silanols per nm², changing the ligands", "Core levels after adsorption of AlMe2(OiPr) on hydroxylated SiO₂, changing its form and face"], "slab": "The slab was cut from the bulk crystal, with five planes of Si. Its lowest layers are held at the bulk's places, and their cut bonds are capped with OH. Its top was annealed with the learned potential PET-MAD-S 1.6, and r²SCAN+rVV10 then chose among several forms. Here its cell has 35 Si, 85 O, 41 H, Al and 5 C in all, on 1.44 nm², which makes 0.70 of the added species per nm².", "definition": "A binding energy is the energy that takes one electron out of that atom's core shell, with the other electrons relaxed and the nuclei held, as in the main line of an X-ray photoelectron spectrum (XPS). It counts from the clean face's vacuum level, with the substrate's own lines held where they are on the clean face, as spectra are aligned in practice. A measured spectrum counts from the sample's Fermi level, and so lies several eV lower, so it's the distances between the lines here, the substrate's included, that compare with one. A shift is this line less the other, so that a positive one is a higher binding energy. Its initial-state part is the change in the depth of the shell's Kohn–Sham level without a hole, and its final-state part is the rest, which is negative where the hole is better screened. Satellites, multiplets and vibrations are left out.", "method": "Plane-wave PAW DFT in VASP 6.6.1, in r²SCAN, HSE06 and PBEsol, all on that one structure, with a cutoff of 450 eV, real-space projectors, Gaussian smearing of 0.05 eV, the Γ point, and the Coulomb kernel cut off across the vacuum. The PAW files are Si_GW, O, H, Al_GW and C. Each energy is the difference of two self-consistent total energies, with and without the hole (ΔSCF). The hole is spherical and has no spin, and the rest of the core is frozen. The runs have no spin. The electron leaves the slab. Our own classical correction turns the thin slab, with a hole in every cell, into a thick solid with one hole. It treats the hole as a charge in a layered dielectric (after Komsa and Pasquarello, Phys. Rev. Lett. 110, 095505, 2013), whose permittivity is the slab's own answer to a field in r²SCAN. With a hole the bands' fillings are held, with few or no empty bands, so VASP's warnings of too few bands and of their order are expected. The energy is minimised until a step gains under 3 meV, or for at most 16 steps (twice, if those still gain over 30), in PBEsol from the ground state's orbitals, and then in each other functional from the last one's. That aims at the state which grows out of the ground state, though where the hole pulls an empty level down, electrons can drift into it. Charges are Bader's, from critic2, and count the hole's own. They're only a rough guide to a shift, since a hole makes its atom's basin swell, and the border between two atoms of one element moves easily. So a species' gain of Bader electrons overstates what the hole draws from the slab, most of all where its atom is bonded to the surface. A bond here is a distance within about 0.4 Å of the sum of two covalent radii.", "scale": "The calculation gives only differences, so each functional is made to match one measured line of each element, which no shift depends on: Al 2p3/2 at 72.7 eV from the Fermi level in aluminium (as given by Preobrajenski et al., 2021), with HSE06 made to match r²SCAN on AlCl3 gas instead; O 1s at 539.9 eV in H2O gas (as given by Ozaki et al., 2016); C 1s at 290.84 eV in CH4 gas (as given by Wang and Chong, 2025); Si 2p3/2 at 107.1 eV in SiH4 gas (our estimate from the 107.3 eV that Ozaki et al., 2016 give for Si 2p, which we take for the doublet's centre). ", "known_errors": "Our lab check was on OH, water and small molecules on oxides, half of them on TiO₂. r²SCAN missed 14 measured shifts between two lines of one element in one sample by 0.30 eV on average, or 11% of their mean size (HSE06 by 0.31 eV and PBEsol by 0.29 eV), and by 1.1 at most, and had the right sign in 14 of the 14 of 0.2 eV or more. It missed 4 distances between lines of unlike elements by 0.34 eV on average, or 0.16% (HSE06 by 0.26 eV and PBEsol by 0.53 eV), and by 0.5 at most. That met our own marks. It had no case like this one, with such a species on this sort of substrate, so these values' errors may be larger. The scale of Al is set in a metallic crystal, and carries over to other materials less well. On such scales r²SCAN's binding energies of gases were off from measurements by -0.1 to +0.1 eV for Sn, -1.2 to -0.3 eV for Ti, -1.1 to -0.3 eV for Cr, +0.3 to +0.4 eV for Fe and +0.2 to +0.9 eV for Co (at most 0.3%), and no other element was tested. A distance between such a line and another element's has that error too, and shifts between like compounds should be surer. On the molecules by which we chose the PAW files, r²SCAN's shifts differed on average from those of all-electron PySCF, whose whole core relaxes, by 0.15 eV for Al (6%; 6 molecules; 0.09 eV in the final-state part alone), 0.03 eV for O (2%; 8 molecules; 0.05 eV in the final-state part alone), 0.05 eV for C (1%; 10 molecules; 0.03 eV in the final-state part alone) and 0.18 eV for Si (7%; 6 molecules; 0.11 eV in the final-state part alone). In tests on a few insulators and semiconductors, a line moved by 0.03 eV on average and 0.16 at most with the holes twice as far apart, at the same coverage (21 holes, in PBEsol); by 0.03 eV on average and 0.10 at most with a thicker slab (9 holes, in PBEsol); by 0.01 eV on average and 0.08 at most with a finer k-mesh (15 holes, in PBEsol); by 0.03 eV on average and 0.13 at most with a cutoff of 600 eV and exact projectors (9 holes, in r²SCAN). Between our thin slabs of one compound, the distance of the substrate's own lines from each other varies by up to about 0.4 eV (0.7 in SrTiO₃). No shift of a surface species from a free molecule was checked against measurements, and such a one also has the error of the face's vacuum level. The lines are for this coverage, and include the field of the species in the other cells. In three PBEsol tests outside metals, a quarter of the coverage moved a line by 0.14 to 0.37 eV, or 14 to 27% of the species' change to the vacuum level. A line also depends on its structure: bonds 0.02 Å shorter moved one molecule's Hf 4f by 0.22 eV.", "substrate": {"about": "Its own lines are of a hole on one atom near the clean slab's middle, which is only 5 Å under its outermost atoms, moved by their initial-state shifts to the mean of that element's atoms there.", "binding_energy_eV": {"Si 2p3/2": {"r²SCAN": 108.69, "HSE06": 108.74, "PBEsol": 108.44}, "O 1s": {"r²SCAN": 538.0, "HSE06": 537.98, "PBEsol": 537.98}}, "electronic_permittivity_in_the_slab's_middle_in_r²SCAN": 2.4, "change_of_the_vacuum_level_from_the_clean_face's_in_r²SCAN_eV": 0.0}, "lines": [{"line": "Al 2p3/2", "atom": "Al1", "which_is": "Al in AlMe2(OiPr), bonded to O and 2 C, and to O of the surface", "atoms_like_it_with_itself": 1, "bond_lengths_ang": {"O": [1.78], "C": [1.95, 1.96], "surface O": [1.95]}, "height_over_the_clean_face's_outermost_heavy_atom_ang": 1.8, "binding_energy_eV": {"r²SCAN": 78.54, "HSE06": 78.5, "PBEsol": 78.42}, "shifts": [{"from": "free AlMe2(OiPr)'s Al bonded to O and 2 C", "eV": {"r²SCAN": -0.9, "HSE06": -0.93, "PBEsol": -0.95}, "initial-state_part_in_r²SCAN_eV": -0.12, "final-state_part_in_r²SCAN_eV": -0.78}], "in_r²SCAN": {"bader_charge_without_and_with_the_hole_e": [2.36, 2.57], "species'_gain_of_bader_electrons_with_the_hole": 0.13, "correction_for_the_hole's_images_already_included_eV": 2.63}}, {"line": "O 1s", "atom": "O2", "which_is": "O in AlMe2(OiPr), bonded to C and Al", "atoms_like_it_with_itself": 1, "bond_lengths_ang": {"C": [1.43], "Al": [1.78]}, "hydrogen_bonds": ["accepted from O, 1.45 Å from the H"], "height_over_the_clean_face's_outermost_heavy_atom_ang": 1.6, "binding_energy_eV": {"r²SCAN": 536.56, "HSE06": 536.51, "PBEsol": 536.65}, "shifts": [{"from": "the substrate's own line", "eV": {"r²SCAN": -1.45, "HSE06": -1.47, "PBEsol": -1.33}, "initial-state_part_in_r²SCAN_eV": -1.25, "final-state_part_in_r²SCAN_eV": -0.2}, {"from": "free AlMe2(OiPr)'s O bonded to C and Al", "eV": {"r²SCAN": -0.24, "HSE06": -0.24, "PBEsol": -0.27}, "initial-state_part_in_r²SCAN_eV": 0.5, "final-state_part_in_r²SCAN_eV": -0.74}], "in_r²SCAN": {"bader_charge_without_and_with_the_hole_e": [-1.37, -0.79], "species'_gain_of_bader_electrons_with_the_hole": 0.12, "correction_for_the_hole's_images_already_included_eV": 2.63}}, {"line": "C 1s", "atom": "C3", "which_is": "C in AlMe2(OiPr), bonded to 3 H and Al", "atoms_like_it_with_itself": 2, "bond_lengths_ang": {"H": [1.09, 1.09, 1.1], "Al": [1.95]}, "height_over_the_clean_face's_outermost_heavy_atom_ang": 2.9, "binding_energy_eV": {"r²SCAN": 288.56, "HSE06": 288.6, "PBEsol": 288.63}, "shifts": [{"from": "free AlMe2(OiPr)'s C bonded to 3 H and Al", "eV": {"r²SCAN": -1.01, "HSE06": -1.02, "PBEsol": -1.04}, "initial-state_part_in_r²SCAN_eV": -0.35, "final-state_part_in_r²SCAN_eV": -0.66}], "in_r²SCAN": {"bader_charge_without_and_with_the_hole_e": [-0.69, -1.37], "species'_gain_of_bader_electrons_with_the_hole": 0.06, "correction_for_the_hole's_images_already_included_eV": 2.72}}, {"line": "C 1s", "atom": "C4", "which_is": "C in AlMe2(OiPr), bonded to H, O and 2 C", "atoms_like_it_with_itself": 1, "bond_lengths_ang": {"H": [1.1], "O": [1.43], "C": [1.52, 1.52]}, "height_over_the_clean_face's_outermost_heavy_atom_ang": 2.5, "binding_energy_eV": {"r²SCAN": 291.57, "HSE06": 291.62, "PBEsol": 291.57}, "shifts": [{"from": "free AlMe2(OiPr)'s C bonded to H, O and 2 C", "eV": {"r²SCAN": -0.33, "HSE06": -0.32, "PBEsol": -0.37}, "initial-state_part_in_r²SCAN_eV": 0.32, "final-state_part_in_r²SCAN_eV": -0.65}], "in_r²SCAN": {"bader_charge_without_and_with_the_hole_e": [0.55, -0.55], "species'_gain_of_bader_electrons_with_the_hole": 0.07, "correction_for_the_hole's_images_already_included_eV": 2.71}}, {"line": "C 1s", "atom": "C5", "which_is": "C in AlMe2(OiPr), bonded to 3 H and C", "atoms_like_it_with_itself": 2, "bond_lengths_ang": {"H": [1.09, 1.09, 1.09], "C": [1.52]}, "height_over_the_clean_face's_outermost_heavy_atom_ang": 2.8, "binding_energy_eV": {"r²SCAN": 289.83, "HSE06": 289.84, "PBEsol": 289.81}, "shifts": [{"from": "free AlMe2(OiPr)'s C bonded to 3 H and C", "eV": {"r²SCAN": -0.47, "HSE06": -0.46, "PBEsol": -0.51}, "initial-state_part_in_r²SCAN_eV": 0.21, "final-state_part_in_r²SCAN_eV": -0.68}], "in_r²SCAN": {"bader_charge_without_and_with_the_hole_e": [0.0, -1.11], "species'_gain_of_bader_electrons_with_the_hole": 0.06, "range_of_the_like_atoms'_initial-state_shifts_from_this_one_eV": [0.0, 0.13], "correction_for_the_hole's_images_already_included_eV": 2.72}}, {"line": "O 1s", "atom": "O6", "which_is": "surface O bonded to H and Si, and to Al of the species", "atoms_like_it_with_itself": 1, "bond_lengths_ang": {"H": [1.01], "Si": [1.65], "species Al": [1.95]}, "hydrogen_bonds": ["donated to O, 1.61 Å from the H"], "height_over_the_clean_face's_outermost_heavy_atom_ang": 0.0, "binding_energy_eV": {"r²SCAN": 539.01, "HSE06": 538.98, "PBEsol": 538.9}, "shifts": [{"from": "the substrate's own line", "eV": {"r²SCAN": 1.0, "HSE06": 1.0, "PBEsol": 0.92}, "initial-state_part_in_r²SCAN_eV": 0.85, "final-state_part_in_r²SCAN_eV": 0.15}], "in_r²SCAN": {"bader_charge_without_and_with_the_hole_e": [-1.57, -0.93], "correction_for_the_hole's_images_already_included_eV": 2.45}}], "agreement_of_the_functionals": {"shifts_whose_sign_they_agree_on": 7, "shifts_whose_sign_they_disagree_on": 0, "their_mean_span": "0.06 eV, or 8% of the shifts' mean size"}, "clean_face's_top_atoms'_binding_energies_in_r²SCAN_eV": ["O bonded to H and Si, 0.3 Å deep: 538.32", "O bonded to 2 Si, 1.5 Å deep: 538.17", "O bonded to 2 Si, 2.3 Å deep: 538.12"], "structure": {"about": "In Å, with z along the outward normal. The atoms with lines are numbered, and the rest of the species and the slab's nearest atoms follow.", "cell_ang": [[12.878, 0.0, 0.0], [-6.439, 11.153, 0.0], [0.0, 0.0, 24.0]], "atoms": ["Al1 0.00 0.00 0.00", "O2 1.50 -0.92 -0.23", "C3 -1.42 -0.84 1.05", "C4 2.25 -1.69 0.72", "C5 1.55 -3.00 1.02", "O6 -0.60 -0.21 -1.84", "H -2.36 -0.28 0.95", "H -1.20 -0.87 2.12", "H -1.62 -1.87 0.74", "C 0.40 1.91 0.16", "H -0.47 2.54 0.36", "H 0.91 2.33 -0.72", "H 1.10 2.07 0.99", "C 2.51 -0.87 1.97", "H 2.16 -3.62 1.67", "H 1.34 -3.55 0.10", "H 0.59 -2.81 1.52", "H 3.22 -1.91 0.24", "H 3.01 0.07 1.72", "H 1.56 -0.64 2.48", "H 3.14 -1.42 2.68", "H -0.78 -1.18 -2.02", "H 2.40 -0.15 -1.07", "Si -1.03 1.05 -2.83", "O 3.06 0.33 -1.72", "H 4.11 -2.75 -1.97", "O -0.93 -2.78 -1.95", "H 3.24 2.00 -1.86", "H 2.76 -4.65 -1.82", "O 0.32 1.78 -3.30", "O -1.97 2.04 -1.96", "O 0.68 -5.00 -2.04", "H 0.97 4.85 -1.74", "O -1.81 0.58 -4.15", "H -1.50 3.69 -1.91", "O 4.54 -1.90 -2.16", "H -1.88 -3.03 -1.91", "O 3.58 2.91 -2.06", "H -2.92 1.82 -1.93", "O 1.91 5.06 -1.79", "O 3.72 -4.47 -1.82", "O -1.06 4.55 -2.09", "Si 0.02 -3.78 -2.85", "H 0.28 -5.89 -1.92", "O -3.32 -1.31 -3.32"]}, "run_times": ["the ground state of a slab in VASP, in PBEsol and then r²SCAN and then HSE06, with its answer to a field (167 atoms): 1,933 s on 16 vCPUs (AMD EPYC).", "a core hole of a slab in VASP, in PBEsol and then r²SCAN and then HSE06, 6 runs (167 atoms): 1,018 to 2,071 s each on 16 vCPUs (AMD EPYC, Intel Xeon)."]}